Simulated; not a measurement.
{"material": "amorphous SiO₂/largely crystalline HfO₂ with an oxide layer of 75% Zr and 25% Pr", "family": "dipole layers between amorphous silica and largely crystalline hafnia", "design": {"dopant": "Pr", "codopant": "Zr", "share": 75}, "added_cations_1e14_per_cm2": {"Pr": 1.81, "Zr": 5.44}, "method": "Learned potentials made this structure. NEP89 quenched the two films, and PET-MAD relaxed them, and then, with every mass set to 25 u, melted the middle of the stack at 5000 K, held it at 3200 K for 4.5 ps, cooled it to 1400 K in 9 ps and then to 100 K, and relaxed it. r²SCAN in our DFT code at 500 eV (PAW, Γ point, dipole correction) then relaxed it for up to 12 steps, towards 0.12 eV/Å. Atoms tagged 0 stayed where the potentials put them, and those tagged 2 moved as one body. The undoped stacks' and crystalline oxides' values were calculated beforehand in our DFT code, with the same PAW files. A threshold shift is the vacuum step of a blank, which is the same stack with a layer of HfO₂, less this stack's. The learned potential is poor for open 4f shells, so it melted La in place of Pr, and only the DFT relaxation tells the two apart. There Pr is trivalent, with its 4f electrons held in the core, so their levels are left out of the gap.", "check_against_measurements": "This method missed its check: for six elements, differences between mean shifts were 0.32 V off, where 0.25 was allowed and predicting no change gives 0.44. That supports a large change's direction, and not its size. The other quantities are unchecked. No measured shift was compared for Pr. No measured shift was compared for Zr.", "limits": "There is no silicon channel, gate metal or fixed charge, and the layer was put at the interface by hand. The potentials have no explicit long-range electrostatics. PET-MAD's energies favour large dipoles more than r²SCAN's do, so it probably exaggerates differences between layers. The slab's free faces can set its gap. The melt's height is fixed by an assumed volume for each oxide, which the added thickness mostly repeats.", "note": "This is one small glass. Its step scatters from glass to glass by 0.6 to 1.2 V, depending on the layer, so only the mean of many is a prediction. A state's shares are as our DFT code divides it among the atoms, and another division would give other shares.", "caution": "Some of these results are doubtful; see the notes after them.", "zero_of_the_shifts": "The blank only adds HfO₂ to HfO₂, which should shift nothing, yet its vacuum step lies 0.26 ± 0.05 V from that of the stack with no layer, for an unknown cause. So the zero of these shifts is unsure by about that much, and those from the blank were mostly more negative than the measured ones.", "threshold_shift_of_all_cells_V": {"mean": -0.261, "standard_error": 0.068, "cells": 128, "mean_from_the_stack_with_no_layer": 0.004}, "r2SCAN": {"vacuum_step_hafnia_less_silica_eV": -1.723, "slab_gap_eV": 4.469, "highest_filled_state_shares": {"O": 0.96, "Si": 0.03, "Hf": 0.0, "Zr": 0.0, "Pr": 0.01}, "lowest_empty_state_shares": {"O": 0.4, "Si": 0.0, "Hf": 0.5, "Zr": 0.09, "Pr": 0.01}, "threshold_shift_V": 0.706, "largest_force_left_eV_per_angstrom": 0.054, "dopants": {"Pr": {"effective_coordination_number": 4.71, "oxygen_bond_angstrom": 2.363, "share_of_its_oxygens_on_Si": 0.44, "share_of_its_oxygens_on_Hf": 0.11}, "Zr": {"effective_coordination_number": 5.34, "oxygen_bond_angstrom": 2.093, "share_of_its_oxygens_on_Si": 0.32, "share_of_its_oxygens_on_Hf": 0.54}}, "Si_O_Si_bridges": 43, "oxygens_on_one_Si": 10, "O_O_bonds": 0}, "structure_from_the_learned_potentials": {"cell_angstrom": [10.5, 10.5, 29.0], "elements": "O Si O O O Si Si Si Si O O Si O O O O Si O O O O O O Si O Si O O O O O Si O O O O Si O O Si O O Si O Si Si O O O Si Si Si Si O Si Si O Si O O O Si Si O O O O O O O O O O Hf O O O Hf Hf Hf O O O Hf O O O O Hf Hf Hf Hf O Hf Hf O O O O O Hf Hf O O O Hf Hf Hf O O O O O O O Hf O O O O O O O Hf O O Hf Hf Hf O O Hf O O O O Hf O O O O O O Hf Zr O O O O O Zr O O O O O O Zr Zr O Pr O O Zr O Pr Zr", "tags": "10011101111111000001100011010111011110101011100001010001110100000111000122221112212121111111212211222121222122221112111221121212211122112211221211111111111111111111111", "positions_angstrom": [[4.481, 9.074, 12.532], [4.524, 10.298, 5.736], [1.972, 4.996, 6.282], [3.084, 0.045, 9.541], [1.575, 4.816, 10.452], [3.994, 2.613, 11.942], [3.104, 3.962, 6.852], [7.978, 9.578, 13.038], [5.531, 8.847, 11.292], [10.413, 6.927, 10.617], [7.889, 8.205, 13.884], [1.78, 10.176, 10.42], [5.298, 1.014, 15.878], [7.308, 2.737, 10.276], [4.598, 0.019, 7.374], [3.506, 0.895, 5.073], [0.924, 6.164, 6.747], [7.426, 4.479, 6.129], [9.435, 8.549, 8.446], [0.414, 5.728, 12.773], [3.003, 3.164, 13.094], [1.912, 10.171, 6.677], [0.801, 6.593, 8.316], [9.848, 1.529, 6.08], [0.181, 3.648, 14.34], [0.186, 5.315, 14.318], [3.828, 8.836, 5.512], [9.3, 1.792, 12.043], [4.62, 3.964, 6.185], [4.341, 6.033, 13.265], [4.161, 5.183, 10.688], [0.142, 7.755, 9.239], [3.237, 8.404, 8.03], [5.474, 3.28, 12.22], [3.181, 10.34, 14.443], [3.621, 4.094, 18.356], [3.446, 10.262, 12.865], [7.57, 10.186, 7.329], [7.767, 3.546, 13.092], [2.565, 8.672, 6.556], [0.597, 0.763, 10.505], [9.697, 3.078, 6.487], [7.002, 3.598, 11.668], [5.348, 7.261, 11.158], [4.088, 6.406, 11.732], [2.15, 1.126, 5.956], [9.974, 0.565, 7.393], [9.91, 5.659, 6.363], [6.497, 2.114, 6.716], [3.044, 4.343, 9.91], [7.138, 0.727, 6.146], [9.588, 0.532, 11.082], [8.919, 4.444, 6.835], [8.658, 4.427, 8.453], [4.135, 9.626, 8.659], [7.342, 4.145, 9.379], [5.298, 9.341, 9.742], [1.11, 6.105, 11.367], [6.092, 4.233, 8.331], [1.173, 8.893, 9.674], [2.488, 2.455, 6.852], [8.942, 10.105, 8.211], [6.124, 3.7, 6.788], [1.508, 7.546, 6.073], [8.492, 1.073, 5.301], [7.185, 5.004, 10.784], [8.737, 0.224, 9.712], [9.35, 9.794, 12.164], [3.309, 4.565, 8.317], [6.03, 0.002, 5.2], [0.724, 1.404, 5.223], [3.373, 2.833, 10.456], [3.633, 2.723, 22.109], [5.383, 3.84, 22.391], [0.137, 5.25, 21.909], [5.377, 5.211, 23.86], [0.356, 1.363, 17.932], [7.113, 0.306, 19.837], [7.235, 5.404, 19.726], [7.136, 1.257, 23.5], [7.134, 0.0, 21.918], [0.02, 0.776, 14.807], [1.882, 10.46, 23.872], [5.316, 2.844, 18.73], [7.131, 7.974, 22.101], [2.283, 2.145, 16.293], [0.064, 9.384, 18.501], [8.884, 6.629, 20.041], [1.815, 8.067, 18.49], [3.686, 0.194, 19.818], [0.084, 5.35, 19.723], [1.86, 2.78, 18.508], [3.622, 5.251, 21.909], [10.444, 10.256, 16.485], [8.887, 3.838, 22.393], [8.88, 5.213, 23.861], [2.079, 9.286, 20.124], [5.413, 4.125, 20.278], [8.889, 10.461, 23.87], [5.384, 10.461, 23.874], [5.381, 9.091, 22.401], [3.64, 5.548, 19.753], [3.63, 10.499, 21.917], [4.085, 9.658, 18.047], [0.136, 2.724, 22.111], [3.627, 6.502, 23.494], [1.884, 3.841, 22.397], [0.049, 0.372, 19.833], [0.135, 0.001, 21.913], [0.13, 7.975, 22.104], [5.387, 2.404, 23.92], [1.876, 7.654, 23.924], [8.87, 4.151, 20.241], [5.44, 6.586, 19.79], [3.669, 1.587, 18.264], [3.635, 1.254, 23.5], [4.062, 4.328, 15.549], [7.317, 6.867, 18.007], [5.376, 9.319, 20.215], [1.886, 2.403, 23.927], [5.382, 7.651, 23.922], [0.135, 6.891, 18.221], [8.835, 1.448, 19.681], [7.129, 6.504, 23.49], [1.806, 4.053, 20.195], [7.126, 5.25, 21.905], [5.497, 8.112, 18.412], [8.882, 9.092, 22.397], [0.136, 1.252, 23.501], [7.157, 9.442, 18.337], [5.994, 8.529, 16.261], [8.916, 8.086, 18.638], [7.138, 2.724, 22.106], [8.877, 7.653, 23.921], [7.059, 3.974, 18.217], [1.911, 6.562, 19.926], [1.88, 9.092, 22.397], [3.629, 7.974, 22.11], [5.366, 1.427, 20.196], [1.853, 1.372, 20.004], [1.88, 5.212, 23.871], [8.885, 2.404, 23.927], [8.822, 9.419, 20.289], [0.13, 6.505, 23.494], [7.857, 7.147, 15.539], [9.027, 8.656, 16.493], [4.206, 1.057, 12.254], [3.627, 7.059, 18.007], [1.636, 5.532, 15.091], [6.881, 9.518, 11.83], [9.269, 2.1, 14.028], [8.285, 2.91, 15.798], [1.859, 9.4, 16.717], [2.512, 6.94, 11.61], [6.34, 5.865, 15.37], [7.75, 0.283, 14.192], [9.401, 5.951, 15.028], [6.915, 10.429, 16.337], [3.409, 0.384, 16.376], [6.727, 1.472, 18.058], [6.199, 3.652, 14.897], [0.064, 3.907, 18.19], [8.713, 0.697, 16.935], [8.761, 2.613, 17.806], [2.133, 9.942, 11.988], [4.092, 6.675, 15.31], [2.362, 3.582, 14.892]]}, "structure_after_r2SCAN": {"cell_angstrom": [10.5, 10.5, 29.0], "elements": "O Si O O O Si Si Si Si O O Si O O O O Si O O O O O O Si O Si O O O O O Si O O O O Si O O Si O O Si O Si Si O O O Si Si Si Si O Si Si O Si O O O Si Si O O O O O O O O O O Hf O O O Hf Hf Hf O O O Hf O O O O Hf Hf Hf Hf O Hf Hf O O O O O Hf Hf O O O Hf Hf Hf O O O O O O O Hf O O O O O O O Hf O O Hf Hf Hf O O Hf O O O O Hf O O O O O O Hf Zr O O O O O Zr O O O O O O Zr Zr O Pr O O Zr O Pr Zr", "tags": "10011101111111000001100011010111011110101011100001010001110100000111000122221112212121111111212211222121222122221112111221121212211122112211221211111111111111111111111", "positions_angstrom": [[4.516, 9.029, 12.398], [4.524, 10.298, 5.736], [1.972, 4.996, 6.282], [3.107, 0.072, 9.5], [1.643, 4.793, 10.487], [4.12, 2.567, 11.831], [3.104, 3.962, 6.852], [8.099, 9.576, 12.894], [5.622, 8.819, 11.21], [10.446, 6.927, 10.601], [8.048, 8.181, 13.691], [1.79, 10.215, 10.345], [5.521, 1.155, 15.656], [7.299, 2.744, 10.244], [4.598, 0.019, 7.374], [3.506, 0.895, 5.073], [0.924, 6.164, 6.747], [7.426, 4.479, 6.129], [9.435, 8.549, 8.446], [0.672, 5.916, 12.778], [3.058, 3.016, 12.952], [1.912, 10.171, 6.677], [0.801, 6.593, 8.316], [9.848, 1.529, 6.08], [0.354, 3.754, 14.182], [0.395, 5.419, 14.281], [3.828, 8.836, 5.512], [9.376, 1.872, 11.899], [4.62, 3.964, 6.185], [4.22, 6.057, 13.122], [4.249, 5.164, 10.617], [0.146, 7.766, 9.227], [3.237, 8.404, 8.03], [5.552, 3.295, 12.231], [3.353, 10.438, 14.26], [3.836, 4.144, 18.081], [3.559, 10.287, 12.686], [7.57, 10.186, 7.329], [7.884, 3.586, 13.006], [2.565, 8.672, 6.556], [0.636, 0.827, 10.361], [9.697, 3.078, 6.487], [7.058, 3.626, 11.624], [5.484, 7.229, 11.093], [4.145, 6.442, 11.586], [2.15, 1.126, 5.956], [9.974, 0.565, 7.393], [9.91, 5.659, 6.363], [6.497, 2.114, 6.716], [3.096, 4.328, 9.894], [7.138, 0.727, 6.146], [9.647, 0.596, 10.97], [8.919, 4.444, 6.835], [8.658, 4.427, 8.453], [4.135, 9.626, 8.659], [7.343, 4.154, 9.356], [5.329, 9.325, 9.688], [1.223, 6.172, 11.286], [6.092, 4.233, 8.331], [1.165, 8.921, 9.643], [2.488, 2.455, 6.852], [8.942, 10.105, 8.211], [6.124, 3.7, 6.788], [1.508, 7.546, 6.073], [8.492, 1.073, 5.301], [7.227, 5.028, 10.752], [8.719, 0.266, 9.675], [9.461, 9.84, 12.031], [3.309, 4.565, 8.317], [6.03, 0.002, 5.2], [0.724, 1.404, 5.223], [3.489, 2.814, 10.36], [3.857, 2.765, 21.802], [5.607, 3.882, 22.083], [0.36, 5.292, 21.601], [5.601, 5.252, 23.552], [0.546, 1.412, 17.689], [7.335, 0.342, 19.547], [7.444, 5.438, 19.407], [7.36, 1.298, 23.192], [7.358, 0.042, 21.61], [0.208, 0.858, 14.578], [2.106, 10.502, 23.564], [5.53, 2.881, 18.457], [7.355, 8.016, 21.793], [2.445, 2.168, 16.095], [0.282, 9.412, 18.222], [9.09, 6.66, 19.733], [2.011, 8.111, 18.213], [3.909, 0.247, 19.539], [0.305, 5.398, 19.415], [2.07, 2.817, 18.241], [3.846, 5.292, 21.601], [10.644, 10.278, 16.212], [9.111, 3.88, 22.086], [9.104, 5.255, 23.553], [2.29, 9.339, 19.834], [5.637, 4.175, 19.982], [9.113, 10.503, 23.562], [5.608, 10.503, 23.566], [5.605, 9.133, 22.093], [3.852, 5.597, 19.457], [3.854, 10.541, 21.609], [4.328, 9.717, 17.776], [0.36, 2.765, 21.804], [3.851, 6.544, 23.186], [2.108, 3.883, 22.089], [0.278, 0.404, 19.542], [0.359, 0.043, 21.605], [0.354, 8.017, 21.796], [5.611, 2.445, 23.612], [2.1, 7.696, 23.616], [9.08, 4.176, 19.909], [5.664, 6.628, 19.475], [3.885, 1.643, 18.012], [3.859, 1.296, 23.192], [4.227, 4.283, 15.368], [7.538, 6.905, 17.69], [5.6, 9.357, 19.928], [2.11, 2.445, 23.62], [5.605, 7.693, 23.614], [0.357, 6.93, 17.934], [9.055, 1.477, 19.435], [7.352, 6.546, 23.182], [2.028, 4.112, 19.905], [7.35, 5.291, 21.597], [5.712, 8.175, 18.131], [9.106, 9.133, 22.089], [0.36, 1.294, 23.193], [7.377, 9.469, 18.06], [6.163, 8.586, 16.004], [9.136, 8.129, 18.345], [7.362, 2.766, 21.799], [9.101, 7.695, 23.613], [7.244, 4.018, 17.906], [2.126, 6.617, 19.647], [2.103, 9.133, 22.09], [3.853, 8.016, 21.802], [5.586, 1.469, 19.924], [2.075, 1.417, 19.736], [2.104, 5.253, 23.563], [9.109, 2.446, 23.619], [9.043, 9.452, 19.992], [0.354, 6.547, 23.186], [7.986, 7.156, 15.367], [9.241, 8.694, 16.228], [4.407, 1.004, 12.031], [3.83, 7.108, 17.723], [1.822, 5.569, 15.096], [6.953, 9.53, 11.74], [9.473, 2.215, 13.86], [8.483, 2.891, 15.612], [2.078, 9.467, 16.483], [2.617, 7.048, 11.307], [6.496, 5.851, 15.171], [7.898, 0.274, 14.049], [9.586, 6.006, 14.977], [7.131, 10.497, 16.082], [3.63, 0.444, 16.15], [6.958, 1.512, 17.808], [6.364, 3.596, 14.791], [0.294, 3.954, 17.904], [8.936, 0.697, 16.734], [8.997, 2.634, 17.6], [2.17, 10.036, 11.915], [4.27, 6.613, 15.222], [2.511, 3.604, 14.719]]}, "notes_on_the_results": {"known_limit": "Where our DFT code holds a lanthanide's 4f shell in the core, it uses pslibrary's PAW files with an added f projector. That projector was set by agreement with VASP, so a repeat in VASP isn't wholly independent. "}, "run_times": ["melt and quench of 2 cells with the learned potential PET-MAD, 64 runs (167 atoms): 2,138 to 7,939 s each on 4 vCPUs (AMD EPYC, Intel Xeon).", "r²SCAN relaxation in our DFT code, 128 runs (167 atoms): 136 to 1,283 s each on 16 vCPUs (AMD EPYC, Intel Xeon).", "HSE06 single point in our DFT code, 4 runs (167 atoms): 531 to 1,352 s each on 16 vCPUs (AMD EPYC, Intel Xeon)."]}